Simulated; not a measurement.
{"formula": "Sr6Pd3Ga", "space_group": "P2_1/m", "property": "relaxed structure and formation energy", "method": {"name": "r²SCAN", "program": "dft", "known_error": "On alloys and other crystals with few anions or none in our tests, it missed measured formation enthalpies by 0.05 eV per atom and volumes by 1.5% on average. Its competing phases and elements may have used any of our builds. Put on one zero, their energies agreed within 0.13 meV per atom in nine of ten, but about one magnetic run in fifty ended in another state."}, "notes": ["A learned potential took the relaxation's first steps, and DFT finished it. No distortion of lower symmetry was looked for, except any that an order of spins or orbitals brings, so the crystal may be unstable against one.", "The hull is built from a list of measured and predicted phases of these elements, in the same method. Most of those were relaxed by a learned potential and then loosely by DFT, which in a few left the potential's cell as it was.", "In our tests the cohesive energies of 22 transition metals missed by 0.4 eV per atom on average, and a compound carries its elements' errors in proportion.", "The states at the Fermi level are averaged over about 0.1 eV.", "A label such as Sr1 counts that element's sites, in the structure's order.", "The formation energy is relative to fcc Sr (ferromagnetic in r²SCAN, unlike the real metal; the moments lower that metal by about 8 meV per Sr atom), fcc Pd (ferromagnetic in r²SCAN, unlike the real metal; the moments lower that metal by about 10 meV per Pd atom) and α-Ga.", "Our list of phases has no other structure of this formula, so none was compared."], "structure": {"cell": {"a": 11.186, "b": 4.436, "c": 14.889, "beta": 111.18}, "sites": [["Sr", "2e", -0.0041, 0.25, 0.3875], ["Sr", "2e", 0.0635, 0.25, 0.9074], ["Sr", "2e", 0.3754, 0.25, 0.5835], ["Sr", "2e", 0.6503, 0.25, 0.1752], ["Sr", "2e", 0.6617, 0.25, 0.9064], ["Sr", "2e", 0.7528, 0.25, 0.6781], ["Pd", "2e", 0.1736, 0.25, 0.1601], ["Pd", "2e", 0.4133, 0.25, 0.9743], ["Pd", "2e", 0.8224, 0.25, 0.5], ["Ga", "2e", 0.4158, 0.25, 0.2686]], "relaxed_in": "r²SCAN", "before_relaxation": {"source": "a calculated one from the Alexandria database", "space_group": "P2_1/m", "cell": {"a": 11.522, "b": 4.501, "c": 14.204, "beta": 111.81}, "sites": [["Sr", "2e", 0.0138, 0.25, 0.3913], ["Sr", "2e", 0.0654, 0.25, 0.9083], ["Sr", "2e", 0.3884, 0.25, 0.5767], ["Sr", "2e", 0.654, 0.25, 0.1909], ["Sr", "2e", 0.6586, 0.25, 0.9064], ["Sr", "2e", 0.7552, 0.25, 0.6753], ["Pd", "2e", 0.1661, 0.25, 0.1597], ["Pd", "2e", 0.4157, 0.25, 0.9705], ["Pd", "2e", 0.8095, 0.25, 0.4764], ["Ga", "2e", 0.4099, 0.25, 0.2767]]}}, "values": {"formation_energy_eV_per_atom": -0.429, "energy_above_hull_meV_per_atom": 82, "cohesive_energy_eV_per_atom": 3.02, "band_gap_eV": 0.0, "states_at_fermi_level_per_eV_per_atom": 0.53, "unenhanced_sommerfeld_coefficient_mJ_per_K2_per_mol_of_atoms": 1.25, "density_g_per_cm3": 4.41, "volume_Å3_per_atom": 34.44, "magnetic_order": "none", "dimensions_of_bonding": 3, "is_polar": false, "nearest_neighbours_Å": {"Pd–Ga": 2.6, "Pd–Pd": 2.86, "Sr–Pd": 2.99}, "neighbours": {"Sr1": "3 Pd (1 at 2.99 and 2 at 3.07 Å)", "Sr2": "4 Pd (2 at 3.32, 1 at 3.51 and 1 at 3.67 Å) and 5 Sr (1 at 3.89, 2 at 3.99 and 2 at 4.17 Å)", "Sr3": "2 Pd at 3.06 Å (93° apart), 2 Ga at 3.39 Å and 1 Sr at 3.94 Å", "Sr4": "3 Pd (2 at 3.04 and 1 at 3.20 Å), 1 Ga at 3.38 Å and 4 Sr (2 at 3.94, 1 at 4.01 and 1 at 4.05 Å)", "Sr5": "5 Pd (2 at 3.14, 2 at 3.26 and 1 at 3.28 Å), 2 Ga at 3.29 Å and 6 Sr at 3.89 to 4.05 Å", "Sr6": "3 Pd (1 at 3.02 and 2 at 3.16 Å), 2 Ga at 3.19 Å and 5 Sr (2 at 3.89, 1 at 3.94 and 2 at 3.97 Å)", "Pd1": "1 Ga at 2.60 Å and 7 Sr at 3.16 to 3.51 Å", "Pd2": "2 Pd at 2.86 Å and 7 Sr at 3.04 to 3.67 Å", "Pd3": "6 Sr at 2.99 to 3.07 Å [octahedron, angles 81 to 107°]", "Ga": "1 Pd at 2.60 Å and 7 Sr at 3.19 to 3.39 Å"}, "lowest_mixture_of_other_formulas": [{"formula": "Sr5Pd2Ga", "space_group": "I4/mcm", "share_of_atoms": 0.444, "formation_energy_eV_per_atom": -0.476, "structure_is_by_analogy": true}, {"formula": "Sr7Pd3", "space_group": "Pnma", "share_of_atoms": 0.333, "formation_energy_eV_per_atom": -0.425, "structure_is_by_analogy": true}, {"formula": "Sr2Pd2Ga", "space_group": "Fdd2", "share_of_atoms": 0.222, "formation_energy_eV_per_atom": -0.71, "structure_is_by_analogy": true}], "energy_above_that_mixture_meV_per_atom": 82}, "notes_on_the_results": {"notes": ["No lower state came from starting with parallel spins."]}, "run_times": {"relaxation_and_ground_state": ["The learned potential PET-MAD, first guess at the structure, which DFT may not use (20 atoms): 15 s on 4 vCPUs (Intel Xeon).", "r²SCAN single point (20 atoms, 16 k-points, spin-polarised): 2.5 min on 4 vCPUs (Intel Xeon).", "r²SCAN single point, 4 runs (20 atoms): from 12 s (48 k-points, light settings) to 54 s (48 k-points, spin-polarised, light settings) on 16 vCPUs (Intel Xeon), summing to 2.5 min.", "r²SCAN relaxation (20 atoms, 60 k-points, 8 steps): 27 s on 16 vCPUs (AMD EPYC).", "r²SCAN single point with band energies (20 atoms, 72 k-points, bands at 117 k-points): 99 s on 16 vCPUs (Intel Xeon).", "Together these used 85 vCPU-minutes."]}}